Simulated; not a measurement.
{"formula": "CuInS2", "space_group": "P-4m2", "property": "self-trapping of a carrier as a small polaron", "of": {"carrier": "electron"}, "method": {"name": "r²SCAN supercell at one k-point, searched from several distortions in PBEsol, with the carrier's self-interaction avoided by taking its energy from an orbital of the distorted, neutral cell and its forces from a run with a twentieth of it", "program": "VASP 6.6.1, with our DFT code for the permittivities", "known_error": "In 34 cases in oxides and halides, of which only three were free holes, it agreed with measurement on whether a carrier traps itself."}, "notes": ["A starting distortion around a single atom was calculated for In, and for no other element.", "The remaining notes are on the crystal's structure and ground state.", "r²SCAN puts Cu's and Ag's filled d levels too high, so such a compound's gap is typically 0.6 to 1.1 eV too narrow, and can close."], "caution": "Some of these results are doubtful; see the notes after them.", "structure": {"cell": {"a": 3.932, "c": 5.49}, "sites": [["Cu", "1a", 0, 0, 0], ["In", "1c", 0.5, 0.5, 0.5], ["S", "2g", 0, 0.5, 0.2222]], "relaxed_in": "r²SCAN", "starting_structure": "a calculated one from the Open Quantum Materials Database"}, "values": {"trapping_energy_eV": 0.0}, "ground_state": {"method": "r²SCAN", "program": "our DFT code", "energy_above_hull_meV_per_atom": 0, "magnetic_order": "none"}, "notes_on_the_results": {"notes": ["The supercell has 48 atoms, and its images lie 10.4 Å apart. In that cell, at one mean-value k-point, away from Γ, VASP relaxed two starting distortions with PBEsol, in which none bound the electron, and then the likeliest of them with r²SCAN. In r²SCAN, at that k-point, the undistorted cell's lowest empty orbital is 54% on S, 33% on In and 13% on Cu, counting only what lies within spheres about the atoms, which would miss much of it if it is s-like.", "No self-trapped electron was found. From the likeliest starting structure it spread too far to count as localised in both functionals, even when the forces that it exerts on the atoms were artificially increased. So the trapping energy is given as 0. A large polaron, wider than the cell, isn't ruled out.", "Another form of this crystal is 1 meV per atom lower, so this one may be unstable to a distortion that this supercell can't hold."]}, "run_times": {"this_property": ["Our DFT code, r²SCAN single point (4 atoms, 96 k-points): 11 s on 4 vCPUs (AMD EPYC 7R43).", "Our DFT code, r²SCAN DFPT Γ-point phonons, permittivity and Born charges with their ground state (4 atoms, 490 k-points, 5,415-point k-mesh for the density and further k-points of its own for the field's response): 2.0 min on 4 vCPUs (Intel Xeon Platinum 8488C).", "pydefect, finite-size charge corrections: 3 s on 4 vCPUs (Intel Xeon)."]}}